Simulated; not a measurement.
{"formula": "NpHf2Se6", "space_group": "C2/m", "property": "electric field gradients and quadrupole couplings", "method": {"name": "r²SCAN+rVV10", "program": "dft", "known_error": "In our tests on 74 crystals, none a known magnet or with a U, 83 quadrupole couplings lay typically 10% from the measured ones, but small ones can be far off, and in four salts with nearly degenerate d orbitals Fe's Mössbauer splittings were mostly 1.6 to 3 times too large."}, "notes": ["The gradients are for atoms at rest. Vzz is the tensor's principal value of largest size. A coupling is the size of eQVzz/h, for the isotope's tabulated quadrupole moment Q (Stone, IAEA, INDC(NDS)-0833, 2021). A site's number counts its element's sites in the structure's order.", "Spin–orbit coupling is left out, which can move the gradients at and beside Np and Hf. In our tests it moved some heavy elements' by next to nothing, and Bi's in Bi₂Se₃ by over half.", "The gradients are those of the magnetic state, whose order, uneven filling of the orbitals or slight distortion can give a site a gradient or an asymmetry that the structure's symmetry forbids. Where it makes a site's atoms differ, the largest is given. An NQR line leaves out the hyperfine field of that order, which would split it.", "The remaining notes are on the crystal's structure and ground state.", "A partly filled 5f shell has several states in r²SCAN, and a calculation can end in one that is up to 0.1 eV per atom above the lowest, with another gap and another ranking of the magnetic orders.", "The ground state's moments on neptunium are the spins alone, without the orbital moments that spin–orbit coupling brings. The real moments on neptunium, and their order, may be quite different, or they may vanish.", "r²SCAN puts the filled 5f levels of neptunium too high and the empty ones too low, so the real gap may be much wider than r²SCAN's.", "r²SCAN+rVV10 can choose the wrong magnetic order, or give one to a crystal that really has none."], "caution": "Some of these results are doubtful; see the notes after them.", "structure": {"cell": {"a": 16.806, "b": 3.871, "c": 7.763, "beta": 102.48}, "sites": [["Np", "2a", 0, 0, 0], ["Hf", "4i", 0.3295, 0, 0.6585], ["Se", "4i", 0.1717, 0, 0.1021], ["Se", "4i", 0.1677, 0, 0.5815], ["Se", "4i", 0.4919, 0, 0.7348]], "relaxed_in": "r²SCAN+rVV10", "starting_structure": "a calculated one from the Alexandria database"}, "values": {"sites": {"Np": {"Vzz_1e21_V_per_m2": null}, "Hf": {"Vzz_1e21_V_per_m2": -5.61, "asymmetry": 0.12, "Vzz_axis": "along a", "isotope": "177Hf", "quadrupole_coupling_size_MHz": 457, "highest_NQR_line_MHz": 97.9}, "Se1": {"Vzz_1e21_V_per_m2": 2.82, "asymmetry": 0.6}, "Se2": {"Vzz_1e21_V_per_m2": 2.1, "asymmetry": 0.89}, "Se3": {"Vzz_1e21_V_per_m2": -3.84, "asymmetry": 0.4}}}, "ground_state": {"method": "r²SCAN+rVV10", "program": "dft", "energy_above_hull_meV_per_atom": 63, "magnetic_order": "antiferromagnetic"}, "notes_on_the_results": {"notes": ["In 10²¹ V/m², Vzz comes out as +15.3 (asymmetry 0.63) at Np. That isn't given as a value, since the f shell may be partly filled, and this calculation can't be relied on for which of its orbitals are filled.", "Where the asymmetry is near 1, Vzz's sign and axis say little."]}, "run_times": {"this_property": ["r²SCAN+rVV10 single point with electric field gradients (18 atoms, 96 k-points, spin-polarised): 32 min on 16 vCPUs (Intel Xeon)."]}}